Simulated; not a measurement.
{"formula": "Rb3NbS4", "space_group": "Pnma", "property": "orbital make-up of the electronic states", "method": {"name": "r²SCAN+rVV10, with Löwdin's projections of the states", "program": "our DFT code", "known_error": "In our tests on 61 crystals, our DFT code and VASP agreed within 0.05 eV on a centre and 1 point on a share nine times in ten, but another choice of orbitals often changes a share by 10 to 60% of itself, and typically moves a centre by 0.1 eV, or by 0.3 for an early metal's d and 0.7 for a metal's p."}, "notes": ["Our DFT code projects the states on free atoms' orbitals, made orthogonal by Löwdin's method, and our own script averages over energy, so counts and shares are approximate.", "A shell's centre is the mean energy of the middle 80% of its filled states, over all its element's atoms, and its marks are the means around their 10% and 90% points. Its count includes its share of the bonds, so a formally empty shell has one too.", "Energies are from the valence-band top, and states are counted down to −17 eV. A shell may have gaps between its marks, so its centre is a mean and needn't be a level. Weight in a distant band can pull a mark far out, and the centre too.", "The shares of the highest filled and the lowest empty state are means over any states that are degenerate with them. Those within 0.3 eV can differ, since a flatter band nearby can outweigh that state.", "The rest of the states lies in shells that aren't named, such as most elements' outer s, or in no orbital, as between the atoms. Most metals' empty p shells aren't projected on, so their neighbours' counts and shares take in part of that weight.", "These states are calculated without spin–orbit coupling, which would split Rb 4p.", "The remaining notes are on the crystal's structure and ground state.", "The gap in r²SCAN+rVV10 is typically 20 to 30% too narrow, by our tests."], "structure": {"cell": {"a": 9.56, "b": 10.964, "c": 9.611}, "sites": [["Rb", "4c", 0.1419, 0.25, 0.0853], ["Rb", "8d", 0.0509, 0.5419, 0.2904], ["Nb", "4c", 0.2181, 0.25, 0.5161], ["S", "4c", -0.0019, 0.25, 0.4225], ["S", "4c", 0.1997, 0.25, 0.752], ["S", "8d", 0.1669, 0.5779, 0.9499]], "relaxed_in": "r²SCAN+rVV10", "starting_structure": "a measured one from the Crystallography Open Database"}, "values": {"filled_shells": {"Rb 4p": {"electrons_per_atom": 6.0, "centre_eV": -9.9, "lower_mark_eV": -10.4, "upper_mark_eV": -9.6}, "Nb 4d": {"electrons_per_atom": 3.9, "centre_eV": null, "lower_mark_eV": null, "upper_mark_eV": -1.7}, "S 3p": {"electrons_per_atom": 4.8, "centre_eV": -1.29, "lower_mark_eV": -2.3, "upper_mark_eV": -0.2}}, "shares_within_0.3_eV_of_the_valence_band_top_percent": {"S 3p": 97, "Nb 4d": 1, "the rest": 2}, "shares_within_0.3_eV_of_the_conduction_band_bottom_percent": {"Nb 4d": 59, "S 3p": 26, "the rest": 15}, "shares_of_the_highest_filled_state_percent": {"S 3p": 98, "Nb 4d": 1, "the rest": 1}, "shares_of_the_lowest_empty_state_percent": {"Nb 4d": 61, "S 3p": 20, "the rest": 19}}, "ground_state": {"method": "r²SCAN+rVV10", "program": "our DFT code", "energy_above_hull_meV_per_atom": 0, "magnetic_order": "none"}, "notes_on_the_results": {"notes": ["Part of Nb 4d lies far down, among the s bands, which pull its lower mark down to −7.7 eV, and can pull its centre too, which comes out at −2.26 eV, so neither is given as a value.", "The highest energy at which Rb 4p holds most of the states is −9.48 eV, and the next band begins 6.95 eV above that."]}, "run_times": {"this_property": ["Our DFT code, r²SCAN+rVV10 single point with density of states (32 atoms, 3×3×3 k-mesh, 180-point k-mesh for the density of states): 1.8 min on 16 vCPUs (AMD EPYC)."]}}